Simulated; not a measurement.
{"formula": "Ni3C", "space_group": "R-3c", "property": "optical response and colour of a metal", "method": {"name": "r²SCAN", "program": "dft", "known_error": "In our tests on 21 metals, its reflectance near 633 nm missed the measured one by 4 percentage points in the median, but by 19 to 28 in copper, TiN and AuAl₂, and in an earlier test by 38 in VN."}, "notes": ["The spectrum is that of independent particles, without local fields or spin–orbit coupling. The free electrons' damping isn't calculated, but taken as 0.1 eV. The transitions between bands are smeared by 0.1 eV, and their lifetimes, which would smooth peaks and dips, are left out.", "A reflectance is a flat surface's at normal incidence, and the colour is that of its mirror reflection in daylight. They and ε are means over polarisations. The film is free-standing and has that mean ε, and the sunlight is AM1.5G. The sphere is far smaller than the wavelength, and a value for a range is a mean over photon energy. The dip is the lowest clear local minimum from 390 to 750 nm, and its place is only rough.", "The lowest plasmon is taken as the first energy at which ε₁ rises through zero with an ε₂ under 2, or under 5 if that zero is sharp. The strongest peak of energy loss can lie far higher. Over 8 eV ε₁ often grazes zero, so the plasmon can be many eV wide, and another zero could have counted. Its energy hasn't been tested against measurement."], "values": {"unscreened_plasma_energy_of_free_electrons_eV": 3.7, "least_unscreened_plasma_energy_over_polarisations_eV": 3.43, "polarisation_of_plasmon_and_onset": "along c", "lowest_plasmon_eV": 10.67, "interband_onset_eV": null, "reflectance_percent": {"450 nm": 43, "550 nm": 48, "633 nm": 54, "650 nm": 56}, "permittivity_at_633_nm": {"ε1": -3.2, "ε2": 17}, "dip_in_reflectance": {"wavelength_nm": 440, "reflectance_percent": 42}, "interband_ε2": {"0.5 eV": 94, "0.75 eV": 45, "1 eV": 31, "1.25 eV": 26, "1.5 eV": 21, "2 eV": 16, "3 eV": 14, "5 eV": 8.0}, "plasmonic_quality_−ε1/ε2_at_633_nm": 0.19, "colour_CIELAB": {"L*": 75, "a*": 2, "b*": 6, "C*": 6}, "sunlight_absorbed_by_an_opaque_piece_percent": 43, "daylight_through_a_10_nm_film_percent": 30, "width_of_hyperbolic_range_eV": 0.0, "absorption_of_a_small_sphere_in_water_um2_per_um3": {"400 to 700 nm": 16, "700 to 1350 nm": 5.8}, "mean_interband_ε2_from_800_to_2500_nm": 38}, "structure": {"cell": {"a": 4.551, "c": 12.817}, "sites": [["Ni", "18e", 0.3273, 0, 0.25], ["C", "6b", 0, 0, 0]], "relaxed_in": "r²SCAN", "starting_structure": "a calculated one from the Materials Project"}, "ground_state": {"method": "r²SCAN", "program": "dft", "energy_above_hull_meV_per_atom": 76, "magnetic_order": "none"}, "notes_on_the_results": {"notes": ["The free electrons' plasma energy is 3.70 eV (3.4 across c and 4.2 along c). The plasmon is given for light polarised along c, where the crystal conducts best. That polarisation's ε₁ first rises through zero at 1.98 eV, but with an ε₂ of 13 that is too damped to count as a plasmon. The lowest zero that is sharp, or has little loss, is the plasmon at 10.67 eV.", "Up to 8 eV, the mean ε₂ of the transitions between bands has local peaks of 17 at 3.2 eV and 4.7 at 7.5 eV. For light polarised along c, the ε₂ of the transitions between bands is already over 1 at 0.3 eV, the lowest energy that is looked at, so no onset is given. A clear window, in which it stays under 1 just above the plasmon, is looked for only where the plasmon lies under 5 eV.", "At 633 nm, by axis, ε is −4.6 + 19i across c and −0.41 + 13i along c. Depending on the polarisation, it reflects 58% across c and 47% along c, a contrast of 11 points.", "The absorption of a small sphere of it in water has no strong, clear peak between 0.5 and 5 eV, but rises to 55 μm² per μm³ by 5 eV. The sphere's plasmon needs ε₁ near −3.5 and a small ε₂.", "From 1.28 eV to 1.72 eV, ε₁ is negative for one polarisation and positive for another, and that is the widest of several such stretches. But to count as hyperbolic it has to be larger in size than ε₂ in both, and no such range is 0.05 eV wide. Within that stretch it comes nearest at 1.56 eV, where ε is 3.1 + 24i across c and −6.7 + 16i along c."]}, "run_times": {"this_property": ["r²SCAN single point with independent-particle optics (8 atoms, 800 k-points, 57 empty bands): 4.8 min on 4 vCPUs (AMD EPYC)."]}}